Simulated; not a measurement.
{"formula": "Ba4PdBi", "space_group": "C2/c", "property": "orbital make-up of the electronic states", "method": {"name": "r²SCAN, with Löwdin's projections of the states", "program": "our DFT code", "known_error": "In our tests on 61 crystals, our DFT code and VASP agreed within 0.05 eV on a centre and 1 point on a share nine times in ten, but another choice of orbitals often changes a share by 10 to 60% of itself, and typically moves a centre by 0.1 eV, or by 0.3 for an early metal's d and 0.7 for a metal's p."}, "notes": ["Our DFT code projects the states on free atoms' orbitals, made orthogonal by Löwdin's method, and our own script averages over energy, so counts and shares are approximate.", "A shell's centre is the mean energy of the middle 80% of its filled states, over all its element's atoms, and its marks are the means around their 10% and 90% points. Its count includes its share of the bonds, so a formally empty shell has one too.", "Energies are from the Fermi level, and states are counted down to −12 eV, or −17 for Ba 5p, Bi 6s and Bi 6p. A shell may have gaps between its marks, so its centre is a mean and needn't be a level. Weight in a distant band can pull a mark far out, and the centre too.", "Densities of states are of both spins, and are converged to about 5%, except beside narrow peaks and in dips. Those at the Fermi level are averaged over about 0.1 eV, so beside a steep edge they take in its tail.", "The rest of the states lies in shells that aren't named, such as most elements' outer s, or in no orbital, as between the atoms. Most metals' empty p shells aren't projected on, so their neighbours' counts and shares take in part of that weight.", "The empty d shell of Ba is projected on for the shares, and not for the counts.", "The d shell of Ba is wide enough to take in part of the neighbours' states, so its weight at the Fermi level can be too high.", "These states are calculated without spin–orbit coupling, which would split Ba 5p and Bi 6p."], "caution": "The crystal's structure or ground state is in some doubt; see the notes after the results.", "values": {"filled_shells": {"Ba 5p": {"electrons_per_atom": 6.0, "centre_eV": -14.59, "lower_mark_eV": -14.8, "upper_mark_eV": -14.4}, "Pd 4d": {"electrons_per_atom": 9.7, "centre_eV": -2.94, "lower_mark_eV": -3.1, "upper_mark_eV": -2.8}, "Bi 6s": {"electrons_per_atom": 1.9, "centre_eV": -10.49, "lower_mark_eV": -10.7, "upper_mark_eV": -10.1}, "Bi 6p": {"electrons_per_atom": 4.9, "centre_eV": -2.01, "lower_mark_eV": -2.6, "upper_mark_eV": -1.4}}, "states_at_the_fermi_level_per_eV_per_atom": 0.65, "mean_states_per_eV_per_atom_in_ranges_from_the_fermi_level": {"−1.5 to 0 eV": 0.33, "−0.3 to 0 eV": 0.66, "0 to 0.3 eV": 0.64, "0 to 1.5 eV": 1.16}, "shares_at_the_fermi_level_percent": {"Ba 5d": 71, "Bi 6p": 5, "Pd 4d": 1, "the rest": 22}, "states_at_the_fermi_level_per_eV_per_atom_of_its_element": {"Ba 5d": 0.69, "Pd 4d": 0.039, "Bi 6s": 0.016, "Bi 6p": 0.21}}, "structure": {"cell": {"a": 10.513, "b": 16.879, "c": 8.049, "beta": 126.96}, "sites": [["Ba", "8f", 0.1468, 0.2126, 0.1462], ["Ba", "8f", 0.2544, 0.4691, 0.2602], ["Pd", "4e", 0, 1.0774, 0.25], ["Bi", "4e", 0, 0.6258, 0.25]], "relaxed_in": "r²SCAN", "starting_structure": "a calculated one from the Alexandria database"}, "ground_state": {"method": "r²SCAN", "program": "our DFT code", "energy_above_hull_meV_per_atom": 81, "magnetic_order": "ferromagnetic", "kind_of_order_is_decided_in_this_method": false}, "notes_on_the_results": {"notes": ["Within 1.5 eV of the Fermi level the density of states, per eV and atom and averaged over about 0.1 eV, is highest (1.40) at +0.90 eV. Unaveraged, it is under 0.002, as in a gap or a very light band, from about −1.52 to −1.02 eV.", "The remaining notes are on the crystal's structure and ground state.", "The crystal's relaxation moved far from the starting structure.", "The magnetic order is undecided, since no order with opposed spins was tried. DFT often gives a metal weak moments that the real one lacks, so this one's may not be real."]}, "run_times": {"this_property": ["Our DFT code, r²SCAN single point with density of states, 2 runs (12 atoms, 5×5×5 k-mesh, 9×9×9 k-mesh for the density of states, spin-polarised): 13 to 16 min each on 16 vCPUs (Intel Xeon).", "Our DFT code, r²SCAN single point with density of states, 2 runs (12 atoms, 8×8×8 k-mesh, 9×9×9 k-mesh for the density of states, spin-polarised): 9.9 to 21 min each on 32 vCPUs (Intel Xeon).", "Our DFT code, r²SCAN single point with density of states, with its SCF unconverged, 2 runs (12 atoms, 8×8×8 k-mesh, 9×9×9 k-mesh for the density of states, spin-polarised): 17 to 23 min each on 16 vCPUs (Intel Xeon).", "Together these used 34 vCPU-hours.", "Of these, the runs added for the analysis of the shells (methods run: r²SCAN) used 13 vCPU-hours.", "Of these, the runs added for the analysis of the Fermi level (methods run: r²SCAN) used 21 vCPU-hours.", "A calculation may also rest on runs that weren't added for it."]}}